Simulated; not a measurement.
{"formula": "HfCoIrGa", "space_group": "F-43m", "property": "relaxed structure and formation energy", "method": {"name": "r²SCAN", "program": "dft", "known_error": "On magnetic metals in our tests, it missed measured formation enthalpies by 0.08 eV per atom and volumes by 2% on average. Its competing phases and elements may have used any of our builds. Put on one zero, their energies agreed within 0.13 meV per atom in nine of ten, but about one magnetic run in fifty ended in another state."}, "notes": ["A learned potential took the relaxation's first steps, and DFT finished it. No distortion of lower symmetry was looked for, except any that an order of spins or orbitals brings, so the crystal may be unstable against one.", "The values with spin–orbit coupling rest on a further run, with no atom moved and the spins started along c. All the others leave it out.", "The hull is built from a list of measured and predicted phases of these elements, in the same method. Most of those were relaxed by a learned potential and then loosely by DFT, which in a few left the potential's cell as it was.", "In our tests the cohesive energies of 22 transition metals missed by 0.4 eV per atom on average, and a compound carries its elements' errors in proportion.", "The states at the Fermi level are averaged over about 0.1 eV.", "Our list of phases has no other structure of this formula, so none was compared.", "r²SCAN puts the magnetic metals Cr, Fe and Co too low in energy beside many of their compounds, so one that has been made can seem unstable, most of all where that element is among its competing phases. In our tests, the formation energies of CoSb, Co₂P, Zr₂Co, HfCo₂, FeGe, FeSi and Cr₃Si lay about 0.1 to 0.2 eV per atom above measured ones, but those of Pt's alloys with Cr or Fe (CrPt₃, FePt, FePt₃ and Fe₃Pt) lay about as far below.", "r²SCAN can give a metal moments that are too large, or that the real one lacks, and can choose the wrong order."], "values": {"formation_energy_eV_per_atom": -0.699, "energy_above_hull_meV_per_atom": 0, "cohesive_energy_eV_per_atom": 5.96, "band_gap_eV": 0.0, "states_at_fermi_level_per_eV_per_atom": 0.28, "unenhanced_sommerfeld_coefficient_mJ_per_K2_per_mol_of_atoms": 0.65, "density_g_per_cm3": 13.97, "volume_Å3_per_atom": 14.84, "magnetic_order": "antiferromagnetic", "kind_of_order_is_decided_in_this_method": true, "net_moment_μB_per_formula_unit": 0.0, "formation_energy_with_spin_orbit_eV_per_atom": -0.698, "band_gap_with_spin_orbit_eV": 0.0, "states_at_fermi_level_with_spin_orbit_per_eV_per_atom": 0.27, "dimensions_of_bonding": 3, "is_polar": false, "nearest_neighbours_Å": {"Co–Ga": 2.68, "Hf–Co": 2.68, "Hf–Ir": 2.68}, "neighbours": {"Hf": "4 Co at 2.68 Å, 4 Ir at 2.68 Å and 6 Ga at 3.10 Å", "Co": "4 Hf at 2.68 Å, 4 Ga at 2.68 Å and 6 Ir at 3.10 Å", "Ir": "4 Hf at 2.68 Å, 4 Ga at 2.68 Å and 6 Co at 3.10 Å", "Ga": "4 Co at 2.68 Å, 4 Ir at 2.68 Å and 6 Hf at 3.10 Å"}, "lowest_mixture_of_other_formulas": [{"formula": "HfIrGa", "space_group": "P-62m", "share_of_atoms": 0.75, "formation_energy_eV_per_atom": -0.924, "structure_is_by_analogy": true}, {"formula": "Co", "share_of_atoms": 0.25}], "energy_above_that_mixture_meV_per_atom": -7}, "structure": {"cell": {"a": 6.192}, "sites": [["Hf", "4a", 0, 0, 0], ["Co", "4c", 0.25, 0.25, 0.25], ["Ir", "4d", 0.75, 0.75, 0.75], ["Ga", "4b", 0.5, 0.5, 0.5]], "relaxed_in": "r²SCAN", "before_relaxation": {"source": "a calculated one from the Alexandria database", "space_group": "F-43m", "cell": {"a": 6.22}, "sites": [["Hf", "4a", 0, 0, 0], ["Co", "4c", 0.25, 0.25, 0.25], ["Ir", "4d", 0.75, 0.75, 0.75], ["Ga", "4b", 0.5, 0.5, 0.5]]}}, "notes_on_the_results": {"notes": ["The formation energy is relative to hcp Hf, ferromagnetic fcc Co (lower in r²SCAN than its usual form), fcc Ir and α-Ga.", "The relaxed crystal is itself among the listed phases, one from OQMD.", "Its electrons could fill whole bands, but these overlap the next by at least 1.54 eV."]}, "run_times": {"relaxation_and_ground_state": ["The learned potential PET-OMat, first guess at the structure, which DFT may not use (4 atoms): 12 s on 4 vCPUs (Intel Xeon).", "r²SCAN single point, 7 runs: from 6 s (4 atoms, 9×9×9 k-mesh, light settings) to 52 s (8 atoms, 720 k-points, spin-polarised) on 4 vCPUs (AMD EPYC), summing to 2.4 min.", "r²SCAN single point (16 atoms, 256 k-points, spin-polarised, light settings): 19 s on 16 vCPUs (AMD EPYC).", "r²SCAN relaxation (4 atoms, 9×9×9 k-mesh, spin-polarised, 4 steps): 7 s on 4 vCPUs (AMD EPYC).", "r²SCAN relaxation (4 atoms, 15×15×15 k-mesh, spin-polarised, 4 steps): 11 s on 16 vCPUs (AMD EPYC).", "r²SCAN single point with band energies (8 atoms, 720 k-points, bands at 186 k-points, spin-polarised): 30 s on 16 vCPUs (AMD EPYC).", "r²SCAN single point with density of states (8 atoms, 245 k-points, 1,960-point k-mesh for the density of states, spin-polarised): 18 s on 16 vCPUs (AMD EPYC).", "r²SCAN+SOC single point with density of states (8 atoms, 245 k-points, 1,960-point k-mesh for the density of states): 40 s on 16 vCPUs (AMD EPYC).", "Together these used 42 vCPU-minutes."]}}